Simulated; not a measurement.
{"subject": "Diffusion of one Mo adatom on Cu(100) with Pb in a quarter of its top layer", "series": ["Adatoms on Cu(100) with Pb in a quarter of its top layer, in which the adatom changes", "Mo adatoms on Cu(100), with a solute in a quarter of its top layer, in which the solute changes"], "substrate": "The cell has Cu₇₆Pb₄ and one adatom, in 10.07 × 10.07 Å at 90°, and is 22.6 Å high. It was cut from the fcc crystal (a = 3.561 Å in r²SCAN+rVV10), with close-packed rows along x, and its lowest 32 atoms are held. The added element's arrangement is a chosen model, p(2×2), and wasn't compared with others, such as mixed, clustered or misfitted ones. The clean slab was relaxed in each semilocal method, also from one random shake, which found nothing lower by over 0.02 eV. No other reconstruction was tried, whatever the real face does.", "method": {"r²SCAN+rVV10": "Plane-wave PAW in the DFT code, with a cutoff of 450 eV (the middle of a smooth one), 3 × 3 k-points centred on Γ, Gaussian smearing of 0.15 eV extrapolated to zero, and a dipole correction. Spin is collinear, with a free moment. Each site and saddle is converged to 0.03 eV/Å on DFT's own forces, and each saddle's DFT curvature along its path is negative or nearly zero, unless a doubt says otherwise. Forces had an SCF tolerance of 1e-6 eV an atom, which is looser than the default. Each energy had the default, and the program's search for lower electronic states.", "PBEsol": "Converged in the same way at its own lattice constant (+0.1%), with a cutoff of 420 eV. r²SCAN+rVV10's points didn't give its barriers, so it had a search of its own, from those paths.", "RPBE": "Converged in the same way at its own lattice constant (+3.2%), with a cutoff of 420 eV. It had a search of its own, from r²SCAN+rVV10's paths. Its search took in a site that another search had found, and that proved lower in this method.", "search": "The learned potential PET-MAD-S v1.6.0 and then PET-OMat-S v1.0.0, corrected to this case's 33 r²SCAN+rVV10 points, proposed the structures. From 10 unlike places it found 1 site and traced 3 paths between sites, and 6 exchanges with one surface atom, of which DFT followed the lowest if it came within about 0.6 eV of the hops. Every energy here is DFT's, but which sites a saddle joins, and the stability of each point in other directions, rest on that corrected potential.", "left_out": "The energies have no zero-point or thermal part, and no spin–orbit coupling. The cell is neutral, and the surface has no defects but those named."}, "known_errors": ["No measurement on a strained, capped, alloyed or partly covered metal was compared. Against 87 measured barriers on flat faces, mostly of metals, r²SCAN+rVV10's median error is 26% (0.08 eV), more often too high than too low, which misses our mark of 20%. Between cases that share an adatom or a substrate and differ by over 0.1 eV, it has the right order in 169 of 186 pairs, with a mean error of 47% of the mean difference. The measurements have errors too, and those of different laboratories sometimes differ severalfold. On the 67 that all three have, the median errors are 25% in r²SCAN+rVV10, 26% in PBEsol and 19% in RPBE.", "Against 26 measured adsorption energies of metal atoms, nearly all on metals, r²SCAN+rVV10's median error is 26% (0.53 eV; always guessing the measured median gives 15%), and it binds too strongly in 21. That misses our mark of 10%.", "A harder search from other starts, begun on another potential, was made for 24 random cases of this sort. It changed none of 31 barriers by over 0.03 eV, and 2 more had a value in only one of the searches. Rearranged structures are only met by chance, and it met one over 0.1 eV below the usual search's lowest in 1 of those cases. In one its lowest site was 1.6 eV (20%) higher.", "In 15 random cases on flat metals, two more layers with a finer k-mesh and more vacuum changed barriers by a mean of 0.01 eV (2% of their mean size) and at most 0.03 eV, and adsorption energies by a mean of 0.04 eV (1% or less of their mean size) and at most 0.14 eV. In 1 case the larger cell gave no barrier. In one more the two cells' lowest sites were unlike structures, 2.8 eV apart.", "In 11 random cases on flat metals, a wider cell changed barriers by a mean of 0.01 eV (3% of their mean size) and at most 0.07 eV, and adsorption energies by a mean of 0.04 eV (1% of their mean size) and at most 0.11 eV. In one more the two cells' lowest sites were unlike structures, 1.1 eV apart."], "meanings": "An adsorption energy is from the clean slab and the free atom, and is negative where the atom binds. A barrier for hopping is the highest saddle on the lowest route that was found from the adatom's lowest site to a copy of it, less that site's energy. A structure counts as rearranged, and not as a site, if an atom of the slab has left its place, or if the adatom lies over 2 Å below where it would touch the slab from above (by covalent radii).", "doubts": ["Some of these results are doubtful; see the notes after them."], "energies_eV": {"barrier for hopping, in the easiest direction": {"r²SCAN+rVV10": 0.374}, "adsorption energy": {"r²SCAN+rVV10": -2.367}, "energy after an exchange, from the adatom's lowest site": {"r²SCAN+rVV10": -1.212}, "adsorption energy in the rearranged structure": {"r²SCAN+rVV10": -3.823}}, "not_found": ["The barrier for exchange with a surface atom isn't given in RPBE, as RPBE's lowest route slides a whole endless row of the surface, which only so small a cell allows. That route's top lies 0.01 eV above the site.", "The barrier for exchange with a surface atom isn't given, as the searches disagree on the route. r²SCAN+rVV10's has its top at 0.43 eV, and at 0.45 in PBEsol, whose own search found another at -0.00. Which of them is right wasn't settled.", "The barrier for hopping in the easiest direction isn't given in PBEsol and RPBE, as a structure that it uses has a whole endless row of the surface slid along, which only so small a cell allows.", "The adsorption energy isn't given in PBEsol and RPBE, as a structure that it uses has a whole endless row of the surface slid along, which only so small a cell allows."], "routes_in_r²SCAN+rVV10": {"barrier for hopping, in the easiest direction": "Routes of this height span the whole plane. On the corrected potential one of them has 4 moves, of 0.7, 1.2, 0.7 and 2.9 Å, and advances by (-5.0, 0.0) Å."}, "sites_and_saddles_in_r²SCAN+rVV10": {"lowest site": {"place": "0.6 Å from a bridge", "nearest_neighbours_A": "1 Cu at 2.51, 1 Cu at 2.58, 1 Cu at 2.83, 1 Pb at 2.92", "height_over_the_clean_slab's_outermost_atom_A": 1.12, "most_displaced_atom_of_the_slab": "Pb, by 0.43 Å", "adatom's_Bader_charge_e": 0.36, "adatom's_Hirshfeld_moment_muB": 3.85, "cell's_moment_muB": 4.11, "change_in_the_work_function_eV": -0.3, "atoms_around_the_adatom_A": "Mo 0.00 0.00 0.00; Cu 1.16 0.71 -2.11; Cu -1.45 0.44 -2.08; Cu 1.01 -1.79 -1.95; Pb -1.53 -2.28 -1.00; Pb -1.33 2.82 -0.84; Cu -0.16 -0.67 -3.80; Cu 1.09 3.20 -2.02; Pb 3.56 -1.92 -1.10"}, "saddle of the hop": {"energy_over_the_lowest_site_eV": 0.374, "place": "the site atop an atom", "nearest_neighbours_A": "1 Cu at 2.48, 2 Pb at 2.91", "height_over_the_clean_slab's_outermost_atom_A": 1.4, "most_displaced_atom_of_the_slab": "Pb, by 0.18 Å", "adatom's_Bader_charge_e": 0.34, "adatom's_Hirshfeld_moment_muB": 4.15, "cell's_moment_muB": 4.4, "change_in_the_work_function_eV": -0.3, "adatom's_rough_share_of_the_motion_along_the_path": 0.96, "atoms_around_the_adatom_A": "Mo 0.00 0.00 0.00; Cu 0.00 0.00 -2.48; Pb 0.00 -2.63 -1.26; Pb 0.00 2.63 -1.25; Cu -2.48 0.00 -2.25; Cu 2.48 0.00 -2.25"}, "saddle of the exchange, whose barrier isn't given": {"energy_over_the_lowest_site_eV": 0.435, "nearest_neighbours_A": "2 Cu at 2.54, 1 Cu at 2.65, 1 Pb at 2.83", "height_over_the_clean_slab's_outermost_atom_A": 0.8, "most_displaced_atom_of_the_slab": "Pb, by 1.58 Å, with its neighbours 2 Cu at 2.62, 1 Cu at 2.75, 1 Mo at 2.83 Å", "adatom's_Bader_charge_e": 0.36, "adatom's_Hirshfeld_moment_muB": 3.72, "cell's_moment_muB": 4.02, "change_in_the_work_function_eV": -0.17, "adatom's_rough_share_of_the_motion_along_the_path": 0.45, "atoms_around_the_adatom_A": "Mo 0.00 0.00 0.00; Cu 1.13 -1.45 -1.75; Cu -1.46 1.13 -1.75; Cu -1.45 -1.44 -1.69; Pb 1.99 2.00 0.04; Cu -0.17 -0.16 -3.41; Pb 1.02 -3.92 -0.71; Pb -3.93 1.03 -0.71; Cu 3.62 0.97 -1.74; Cu 0.97 3.63 -1.74; Cu 2.33 -0.20 -3.45; Cu -0.21 2.34 -3.44"}, "end of the exchange": {"energy_over_the_lowest_site_eV": -1.212, "nearest_neighbours_A": "2 Cu at 2.54, 2 Cu at 2.57, 1 Cu at 2.61, 2 Cu at 2.62, 1 Cu at 2.66, 1 Pb at 2.85", "height_over_the_clean_slab's_outermost_atom_A": -0.72, "most_displaced_atom_of_the_slab": "Pb, by 2.35 Å, with its neighbours 1 Cu at 2.71, 1 Cu at 2.77, 1 Cu at 2.78, 1 Mo at 2.85 Å", "place": "in the place of the atom that it pushed out", "adatom's_Bader_charge_e": 0.45, "adatom's_Hirshfeld_moment_muB": 1.76, "cell's_moment_muB": 2.3, "change_in_the_work_function_eV": 0.08, "atoms_around_the_adatom_A": "Mo 0.00 0.00 0.00; Cu -0.04 -2.53 -0.19; Cu 2.53 0.04 -0.19; Cu -0.05 2.57 -0.14; Cu -2.57 0.04 -0.14; Cu 1.24 -1.24 -1.94; Cu 1.22 1.30 -1.92; Cu -1.30 -1.22 -1.92; Cu -1.31 1.31 -1.92; Pb -1.45 1.45 1.98; Cu 2.46 -2.46 -0.16; Cu 2.46 2.54 -0.15; Cu -2.54 -2.46 -0.15; Cu -0.04 0.04 -3.70; Cu -2.62 2.61 -0.18"}, "rearranged structure": {"energy_over_the_lowest_site_eV": -1.456, "place": "beneath the surface", "nearest_neighbours_A": "2 Cu at 2.56, 1 Cu at 2.58, 1 Cu at 2.59, 1 Cu at 2.60, 1 Cu at 2.62, 1 Cu at 2.64, 1 Pb at 2.78, 1 Pb at 2.80", "height_over_the_clean_slab's_outermost_atom_A": -0.74, "most_displaced_atom_of_the_slab": "Cu, by 2.52 Å, with its neighbours 1 Cu at 2.43, 1 Cu at 2.44, 1 Cu at 2.48, 1 Cu at 2.49, 1 Cu at 2.50, 1 Cu at 2.51, 1 Cu at 2.52, 1 Mo at 2.56, 1 Pb at 2.79 Å", "adatom's_Bader_charge_e": 0.41, "adatom's_Hirshfeld_moment_muB": 0.43, "cell's_moment_muB": 0.45, "change_in_the_work_function_eV": 0.13, "atoms_around_the_adatom_A": "Mo 0.00 0.00 0.00; Cu 2.55 0.05 -0.14; Cu 0.00 2.56 -0.15; Cu -2.58 0.05 -0.12; Cu -1.26 -1.23 -1.90; Cu 1.25 -1.24 -1.91; Cu 1.26 1.29 -1.91; Cu -1.28 1.28 -1.92; Pb -1.31 1.39 2.02; Pb 0.02 -2.65 0.88; Cu -2.46 -2.43 -0.15; Cu 2.48 -2.42 -0.15; Cu 2.43 2.55 -0.12; Cu -2.49 2.60 -0.14; Cu -0.01 0.03 -3.69"}}, "in_the_other_searches": {"PBEsol": {"lowest site": {"nearest_neighbours_A": "1 Cu at 2.46, 1 Cu at 2.48, 1 Cu at 2.55, 1 Pb at 2.86, 1 Pb at 2.94", "size_of_the_adatom's_moment_muB": 2.66}, "saddle of the easiest hop": {"place": "the site atop an atom", "nearest_neighbours_A": "1 Cu at 2.39, 2 Pb at 2.84", "size_of_the_adatom's_moment_muB": 3.56}}, "RPBE": {"lowest site": {"nearest_neighbours_A": "1 Cu at 2.56, 1 Cu at 2.61, 1 Cu at 2.63, 1 Pb at 3.06, 1 Pb at 3.08", "size_of_the_adatom's_moment_muB": 3.42}, "saddle of the easiest hop": {"place": "the site atop an atom", "nearest_neighbours_A": "1 Cu at 2.50, 2 Pb at 2.95", "size_of_the_adatom's_moment_muB": 3.97}}}, "clean_surface": {"work_function_eV": {"r²SCAN+rVV10": 4.18, "PBEsol": 4.13, "RPBE": 3.84}}, "free_atom": {"moment_muB": {"r²SCAN+rVV10": 6.0, "PBEsol": 6.0, "RPBE": 6.0}}, "notes_on_the_results": {"doubts": ["r²SCAN+rVV10 converged on a lower saddle than the one given, which the search's last paths don't include, so it may have missed a lower route.", "The search met a structure in which the atom has gone beneath the surface, or displaced or reacted with its atoms, and which is 1.46 eV lower in r²SCAN+rVV10, 2.04 eV lower in PBEsol and 1.66 eV lower in RPBE. So any barriers are those of a metastable adatom, and the barrier to that structure, which wasn't calculated, may be lower.", "In PBEsol a path between sites that is lower than the hop leads down into a rearranged structure, on the corrected potential. It wasn't counted as a hop, so the atom may well sink or react before it hops, and no rates are given.", "The methods give the adatom unlike spins at its lowest site, with 3.8 μB in r²SCAN+rVV10, 2.7 μB in PBEsol and 3.4 μB in RPBE."]}, "run_times": ["r²SCAN+rVV10 relaxation of a bulk metal in the DFT code (1 atoms): 8 s on 8 vCPUs (AMD EPYC).", "r²SCAN+rVV10 relaxation of a clean slab (80 atoms): 405 s on 16 vCPUs (AMD EPYC).", "search for sites and paths on the learned potential PET-MAD-S v1.6.0 (81 atoms): 156 s on 8 vCPUs (AMD EPYC).", "r²SCAN+rVV10 single points that steer the search in the DFT code, 9 runs (81 atoms): 114 to 589 s each on 16 vCPUs (AMD EPYC, AMD EPYC 9755, AMD EPYC 9R45, Intel Xeon).", "search for sites and paths on the learned potential PET-OMat-S v1.0.0, corrected to the DFT points so far, 16 runs (81 atoms): 308 to 1,857 s each on 8 vCPUs (AMD EPYC, Intel Xeon).", "r²SCAN+rVV10 points that settle a minimum, and its search for lower states, in the DFT code, 3 runs (81 atoms): 907 to 1,550 s each on 16 vCPUs (Intel Xeon, Intel Xeon 6975P-C, Intel Xeon Platinum 8488C).", "r²SCAN+rVV10 points that settle a saddle, and its search for lower states, in the DFT code, 3 runs (81 atoms): 382 to 1,279 s each on 16 vCPUs (AMD EPYC, AMD EPYC 9755).", "r²SCAN+rVV10 single point of a clean slab, with the search for lower states, in the DFT code (80 atoms): 875 s on 16 vCPUs (Intel Xeon).", "r²SCAN+rVV10 states of a free atom in the DFT code (1 atoms): 25 s on 8 vCPUs (AMD EPYC).", "r²SCAN+rVV10 single points for the adatom's vibrations in the DFT code, 2 runs (81 atoms): 1,188 to 1,520 s each on 16 vCPUs (Intel Xeon).", "PBEsol relaxation of a bulk metal in the DFT code (1 atoms): 7 s on 8 vCPUs (AMD EPYC).", "PBEsol relaxation of a clean slab, 2 runs (80 atoms): 34 to 288 s each on 16 vCPUs (AMD EPYC, Intel Xeon).", "PBEsol single point of a clean slab, with the search for lower states, in the DFT code (80 atoms): 256 s on 16 vCPUs (Intel Xeon).", "PBEsol states of a free atom in the DFT code (1 atoms): 10 s on 8 vCPUs (AMD EPYC).", "PBEsol points that settle a minimum, and its search for lower states, in the DFT code, 4 runs (81 atoms): 870 to 1,460 s each on 16 vCPUs (Intel Xeon, Intel Xeon 6975P-C).", "PBEsol points that settle a saddle, and its search for lower states, in the DFT code, 4 runs (81 atoms): 288 to 1,063 s each on 16 vCPUs (AMD EPYC, Intel Xeon, Intel Xeon 6975P-C).", "PBEsol single points that steer the search in the DFT code, 4 runs (81 atoms): 187 to 296 s each on 16 vCPUs (AMD EPYC 9755, Intel Xeon, Intel Xeon 6975P-C).", "search for sites and paths on the learned potential PET-OMat-S v1.0.0, corrected to the DFT points so far (81 atoms): 665 s on 16 vCPUs (AMD EPYC).", "RPBE relaxation of a bulk metal in the DFT code (1 atoms): 6 s on 8 vCPUs (AMD EPYC).", "RPBE relaxation of a clean slab, 2 runs (80 atoms): 40 to 261 s each on 16 vCPUs (AMD EPYC, Intel Xeon).", "RPBE single point of a clean slab, with the search for lower states, in the DFT code (80 atoms): 318 s on 16 vCPUs (AMD EPYC).", "RPBE states of a free atom in the DFT code (1 atoms): 9 s on 8 vCPUs (AMD EPYC).", "RPBE points that settle a minimum, and its search for lower states, in the DFT code (81 atoms): 460 s on 16 vCPUs (Intel Xeon 6975P-C).", "RPBE points that settle a saddle, and its search for lower states, in the DFT code, 2 runs (81 atoms): 596 to 704 s each on 16 vCPUs (Intel Xeon, Intel Xeon 6975P-C).", "r²SCAN+rVV10 points that settle a minimum, and its search for lower states, in the DFT code (81 atoms): 69 s on one H100.", "RPBE points that settle a minimum, and its search for lower states, in the DFT code, 3 runs (81 atoms): 32 to 42 s each on one H100.", "RPBE single points that steer the search in the DFT code, 3 runs (81 atoms): 14 to 20 s each on one H100.", "RPBE points that settle a saddle, and its search for lower states, in the DFT code (81 atoms): 74 s on one H100."]}